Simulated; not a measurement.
{"formula": "ZrFe3Ge2", "space_group": "P6_3/mmc", "property": "Bader charges", "method": {"name": "r²SCAN, with Bader's analysis of the density", "program": "our DFT code", "known_error": "In our tests on over 100 crystals, our DFT code's and VASP's mean charges of an element differed by 0.01 e in the median, and by about 0.3 e at most, in perchlorates, where our DFT code's match a calculation with all the electrons."}, "notes": ["Sites are numbered by element in the order of the structure's list, and are given only where an element's atoms differ by 0.05 e or more.", "A Bader charge is not an oxidation state: in a salt it's usually smaller, and in an alloy it also counts how the atoms share the space.", "Our own script averages the atoms' charges, and gives any maximum of the density on a bond between two like atoms of a non-metal or metalloid to those atoms.", "Electrons between the atoms, as in an electride, count as an atom's unless the density has a maximum there.", "The remaining notes are on the crystal's structure and ground state.", "r²SCAN puts the magnetic metals Cr, Fe and Co too low in energy beside many of their compounds, so one that has been made can seem unstable, most of all where that element is among its competing phases.", "r²SCAN can give a metal moments that are too large, or that the real one lacks, and can choose the wrong order."], "values": {"mean_charges_e": {"Zr": 1.54, "Fe": 0.05, "Ge": -0.85}, "charges_of_unlike_sites_e": {"Fe1": 0.26, "Fe2": -0.05}, "mean_basin_volumes_Å3": {"Zr": 15.1, "Fe": 12.2, "Ge": 18.0}}, "structure": {"cell": {"a": 4.002, "c": 12.622}, "sites": [["Zr", "2b", 0, 0, 0.25], ["Fe", "2a", 0, 0, 0], ["Fe", "4f", "1/3", "2/3", 0.0753], ["Ge", "4f", "1/3", "2/3", 0.6214]], "relaxed_in": "r²SCAN", "starting_structure": "a calculated one from the Alexandria database"}, "ground_state": {"method": "r²SCAN", "program": "our DFT code", "energy_above_hull_meV_per_atom": 38, "magnetic_order": "antiferromagnetic"}, "run_times": {"this_property": ["Our DFT code, r²SCAN single point with Bader charges (12 atoms, 576 k-points, spin-polarised): 37 s on 16 vCPUs (AMD EPYC)."]}}